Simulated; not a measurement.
{"formula": "MgZnSeS", "space_group": "R3m", "property": "point defect", "of": {"defect": "Al on Zn's site"}, "method": {"name": "r²SCAN supercell at one k-point, searched from several starting structures in PBEsol, corrected for its size, and set against HSE06's band edges", "program": "VASP 6.6.1, with our DFT code for the band edges and the permittivity, and pydefect 0.10.1 for the correction"}, "notes": ["Charges from +1 to −1 were calculated, in a supercell of 48 atoms whose images lie 10.6 Å apart. There, at one mean-value k-point, away from Γ, VASP relaxed twelve defect structures with PBEsol, and then, with r²SCAN, the best at each charge that the defect held. A relaxation stops, often at its first step in the second functional, once it is predicted to gain under 4 meV more in the first or 8 meV in the second, and that gain is counted. One that runs out of steps may have up to 50 meV left. The size correction (after Kumagai and Oba) uses a static permittivity of 7.6 to 7.9 by axis.", "The remaining notes are on the crystal's structure and ground state.", "The gap in r²SCAN is typically 20 to 30% too narrow, by our tests."], "caution": "Some of these results are doubtful; see the notes after them.", "structure": {"cell": {"a": 4.011, "c": 19.619}, "sites": [["Mg", "3a", 0, 0, 0], ["Zn", "3a", 0, 0, 0.4923], ["Se", "3a", 0, 0, 0.8683], ["S", "3a", 0, 0, 0.3731]], "relaxed_in": "r²SCAN", "starting_structure": "a calculated one from the Alexandria database"}, "values": {"host_band_gap_eV": 3.02, "stable_charges": [1, 0], "transition_levels": [{"charges": "+1/0", "above_valence_band_eV": 2.98, "below_conduction_band_eV": 0.04, "kind": "shallow donor"}], "formation_energy_with_fermi_level_at_valence_band_top_eV": {"+1": -1.92, "0": 1.06, "-1": 4.6}, "formation_energy_with_fermi_level_in_mid_gap_eV": -0.4, "growth_for_these_energies": {"favours_the_defect": "most", "chemical_potentials_from_elements_at_0_K_eV": {"Al": -0.07, "Zn": 0.0}, "in_equilibrium_with": ["the phases into which the crystal would decompose, in its place", "elemental Zn", "solid ZnSe from the Materials Project", "solid ZnAl₂Se₄ from the Materials Project"]}}, "ground_state": {"method": "r²SCAN", "program": "our DFT code", "energy_above_hull_meV_per_atom": 26, "magnetic_order": "none"}, "notes_on_the_results": {"notes": ["Aligned by the mean electrostatic potential, HSE06's valence-band top lies 0.36 eV below r²SCAN's, and its conduction-band bottom 0.13 eV above r²SCAN's, whose gap is 2.53 eV with the supercell's settings. Unless it is said below, a deep level stays put while those edges move, so its depth changes by that edge's shift.", "The level (+1/0) is shallow: no deeper state of its electron was found by a search that began in PBEsol, and a hydrogen-like model with a calculated band mass of 0.19 free-electron masses binds it by roughly 0.042 eV. No negative state was found to be stable in the gap (though the crossing (+1/−1) lies only 0.23 eV inside the conduction band).", "At a charge of +1, it has 1 S at 2.27 Å and 3 Se at 2.40 Å, where Zn had 1 S at 2.34 Å and 3 Se at 2.46 Å.", "At a charge of −1 it or the atoms near it can rearrange, but the best such structure that was found misses being stable by 0.51 eV where it comes nearest: it has 3 Se at 2.47 Å and 3 Mg at 2.91 to 2.95 Å, where Zn had 1 S at 2.34 Å and 3 Se at 2.46 Å (of which 1 S is now 3.60 Å away), and lies 1.3 Å off the site.", "These energies put the crystal 26 meV per atom above its competing phases of other formulas, which is within the functional's error, so it is taken as level with them, which narrows the chemical potentials' range or fixes them.", "With the Fermi level less than 1.92 eV above the valence-band top its energy is below zero, so it would form until it had pushed the Fermi level back.", "Only the nearest neighbours are listed, so longer bonds may be left out. HSE06 often makes so wide a gap too narrow, by a few tenths of an eV or, in the widest, by over 2 eV, so levels may lie further from one edge or both than is given, and one just inside the true gap may be missed. The edges' error also passes into the formation energies of charged states, and of those with a shallow or localised carrier."], "on_the_method": {"known_error": "Twenty donors' levels were 0.15 eV from measured ones on average, but the seven deeper than 0.1 eV were 0.4 off and the worst 1.4; formation energies were 0.5 eV off for Schottky and Frenkel pairs, nearly all in halides, and a like calculation of neutral oxygen vacancies was 0.8 eV off."}}, "run_times": {"this_property": ["Our DFT code, r²SCAN single point (4 atoms, 108 k-points): 4 s on 4 vCPUs (AMD EPYC).", "Our DFT code, HSE06 single point (4 atoms, 108 k-points): 11 s on 16 vCPUs (AMD EPYC).", "Our DFT code, r²SCAN single point with band energies (4 atoms, 196 k-points, bands at 4 k-points): 5 s on 4 vCPUs (AMD EPYC).", "Our DFT code, r²SCAN DFPT Γ-point phonons, permittivity and Born charges with their ground state (4 atoms, 196 k-points, further k-points of its own for the field's response): 27 s on 4 vCPUs (AMD EPYC).", "pydefect, finite-size charge corrections, 14 runs: 2 to 3 s each on 4 vCPUs (AMD EPYC), summing to 33 s.", "Its runs, timed or not, include those on the perfect crystal, and any on an element, but not those behind its hull of competing phases."]}}